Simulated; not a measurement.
{"formula": "Cu2HgSiTe4", "space_group": "I-42m", "property": "phonon-limited carrier mobility", "of": {"carriers": "electrons"}, "method": {"name": "An attempt at the Boltzmann equation with all phonons and electron–phonon matrix elements in PBEsol at the structure given", "program": "ABINIT 10.8.3"}, "notes": ["The remaining notes are on the crystal's structure and ground state.", "The ground state's two gaps alone don't show whether spin–orbit coupling has inverted the bands.", "r²SCAN+rVV10 puts Cu's and Ag's filled d levels too high, so such a compound's gap is typically 0.6 to 1.1 eV too narrow, and can close.", "With spin–orbit coupling a gap in r²SCAN+rVV10 is usually too narrow, unless the bands are inverted, so it needn't be nearer the real one than the gap without."], "caution": "Some of these results are doubtful; see the notes after them.", "values": {"drift_mobility_300K_cm2_per_V_s": null}, "structure": {"cell": {"a": 6.117, "c": 11.78}, "sites": [["Cu", "4d", 0, 0.5, 0.25], ["Hg", "2a", 0, 0, 0], ["Si", "2b", 0, 0, 0.5], ["Te", "8i", 0.2295, 0.2295, 0.3646]], "relaxed_in": "r²SCAN+rVV10", "starting_structure": "a calculated one from the Materials Project"}, "ground_state": {"method": "r²SCAN+rVV10", "program": "our DFT code", "energy_above_hull_meV_per_atom": 0, "magnetic_order": "none"}, "notes_on_the_results": {"notes": ["No value is given, since we calculate the scattering in PBEsol, in which this crystal's valence and conduction bands overlap or lie under 0.1 eV apart, or else meet once spin–orbit coupling is added."], "on_the_method": {"known_error": "It leaves out defects, dopants, polarons and two-phonon scattering, and our tests, in which ten mobilities came out 0.7 to 3.2 times those measured, had no run that failed a check, as this one did."}}, "run_times": {"this_property": ["ABINIT, PBEsol search for band valleys with its ground state (8 atoms): 10 min on 32 vCPUs (AMD EPYC)."]}}